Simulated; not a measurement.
{"formula": "CsSrDyBr6", "space_group": "P-31c", "property": "effective masses", "method": {"name": "r²SCAN+rVV10 without spin–orbit coupling or phonons, as the bare bands' conductivity masses, averaged over each edge's carriers at 300 K", "program": "Our DFT code and BoltzTraP2 26.3.1"}, "notes": ["A carrier's mass is the harmonic mean over directions.", "The distance to the next band is the least at one k-point, among the states within 0.1 eV of the edge.", "Real 4f levels, which are left out, can lie within the gap, and then take the place of a band edge.", "Coordinates of k are in the reciprocal axes of the conventional cell.", "The remaining notes are on the crystal's structure and ground state.", "Dy is calculated as trivalent, with its 4f electrons held in the core, so their moment and levels are left out. Its PAW file is pslibrary's, regenerated with an added f projector that was set by agreement with VASP.", "The gap in r²SCAN+rVV10 is usually too narrow, but the 4f levels that are left out, above all Pr's and Tb's, can really lie inside a wide gap, and make the real one narrower still."], "caution": "Some of these results are doubtful; see the notes after them.", "values": {"electron_mass_mₑ": 7.7, "electron_masses_by_direction_mₑ": {"in the ab plane": 6.5, "along c": 13}, "electron_density_of_states_mass_mₑ": 13, "effective_density_of_conduction_states_at_300_K_per_cm3": 1.1e+21, "conduction_bottom_at": "near k = (0.29, 0.29, 0.44)", "distance_to_the_next_conduction_band_eV": 0.0, "hole_mass_mₑ": 8.3, "hole_masses_by_direction_mₑ": {"in the ab plane": 12, "along c": 5.0}, "hole_density_of_states_mass_mₑ": 15, "effective_density_of_valence_states_at_300_K_per_cm3": 1.4e+21, "valence_top_at": "near k = (0.33, 0, 0)", "distance_to_the_next_valence_band_eV": 0.0}, "structure": {"cell": {"a": 7.685, "c": 14.569}, "sites": [["Cs", "2b", 0, 0, 0], ["Sr", "2c", "1/3", "2/3", 0.25], ["Dy", "2d", "2/3", "1/3", 0.25], ["Br", "12i", 0.0232, 0.3949, 0.6361]], "relaxed_in": "r²SCAN+rVV10", "starting_structure": "a calculated one from the Alexandria database"}, "ground_state": {"method": "r²SCAN+rVV10", "program": "our DFT code", "energy_above_hull_meV_per_atom": 53, "magnetic_order_without_4f_moments": "none"}, "notes_on_the_results": {"on_the_method": {"known_error": "We have no test on bands as narrow as its electrons' and holes', whose masses depend strongly on the functional, and whose real carriers often hop as small polarons."}}, "run_times": {"this_property": ["Our DFT code, r²SCAN+rVV10 single point with band energies, 5 runs (18 atoms, 18 k-points): from 15 s (bands at 12 k-points) to 2.3 min (bands at 320 k-points) on 16 vCPUs (Intel Xeon), summing to 5.1 min.", "Our DFT code, r²SCAN+rVV10 single point with band energies (18 atoms, 18 k-points, bands at 1 k-point): 20 s on 4 vCPUs (Intel Xeon).", "BoltzTraP2, band interpolation and Boltzmann transport (18 atoms, 22 bands, 324 irreducible k-points): 5 s on 4 vCPUs (Intel Xeon).", "Together these used 83 vCPU-minutes."]}}